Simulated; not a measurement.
{"formula": "Cs2PbCeSe4", "space_group": "P2/m", "property": "relaxed structure and formation energy", "method": {"name": "r²SCAN+rVV10", "program": "dft", "known_error": "On compounds with a large volume per atom in our tests, it missed measured formation enthalpies by 0.06 eV per atom and volumes by 1.7% on average. Its competing phases and elements may have used any of our builds. Put on one zero, their energies agreed within 0.13 meV per atom in nine of ten, but about one magnetic run in fifty ended in another state."}, "notes": ["A learned potential took the relaxation's first steps, and DFT finished it. No distortion of lower symmetry was looked for, except any that an order of spins or orbitals brings, so the crystal may be unstable against one.", "The values with spin–orbit coupling rest on a further run, with no atom moved. All the others leave it out. In our tests on four compounds of Pb, formation energies lay 0.12 eV per atom below measured enthalpies on average without the coupling, and 0.03 below with it.", "The hull is built from a list of measured and predicted phases of these elements, in the same method. Most of those were relaxed by a learned potential and then loosely by DFT, which in a few left the potential's cell as it was.", "Without spin–orbit coupling, which lowers free atoms of Tl, Pb, Bi and Po, the cohesive energy is too high.", "A label such as Cs1 counts that element's sites, in the structure's order.", "The formation energy is relative to bcc Cs, fcc Pb, fcc Ce and trigonal Se.", "Our list of phases has no other structure of this formula, so none was compared.", "r²SCAN leaves the 4f electron of trivalent Ce at the Fermi level, which can make an insulator a metal. A partly filled 4f shell has several states in r²SCAN, and a calculation can end in one that is up to 0.1 eV per atom above the lowest.", "Without spin–orbit coupling, the gap in r²SCAN+rVV10 of a compound of Pb, Bi or Po can be far wider than the real one, as it is in PbTe and Bi₂Te₃.", "With spin–orbit coupling a gap in r²SCAN+rVV10 is usually too narrow, so it needn't be nearer the real one than the gap without."], "caution": "Some of these results are doubtful; see the notes after them.", "structure": {"cell": {"a": 7.611, "b": 4.375, "c": 8.603, "beta": 106.71}, "sites": [["Cs", "1a", 0, 0, 0], ["Cs", "1e", 0.5, 0.5, 0], ["Pb", "1f", 0, 0.5, 0.5], ["Ce", "1g", 0.5, 0, 0.5], ["Se", "2m", 0.2538, 0, 0.6917], ["Se", "2n", 0.2869, 0.5, 0.3123]], "relaxed_in": "r²SCAN+rVV10", "before_relaxation": {"source": "a calculated one from the Alexandria database", "space_group": "P2/m", "cell": {"a": 7.726, "b": 4.453, "c": 8.669, "beta": 106.94}, "sites": [["Cs", "1a", 0, 0, 0], ["Cs", "1e", 0.5, 0.5, 0], ["Pb", "1f", 0, 0.5, 0.5], ["Ce", "1g", 0.5, 0, 0.5], ["Se", "2m", 0.2549, 0, 0.6902], ["Se", "2n", 0.289, 0.5, 0.3143]]}}, "values": {"formation_energy_eV_per_atom": -1.477, "energy_above_hull_meV_per_atom": 11, "cohesive_energy_eV_per_atom": 3.95, "band_gap_eV": 0.59, "gap_is_direct": false, "least_direct_gap_eV": 0.61, "density_g_per_cm3": 5.62, "volume_Å3_per_atom": 34.3, "magnetic_order": "none", "formation_energy_with_spin_orbit_eV_per_atom": -1.452, "band_gap_with_spin_orbit_eV": 0.44, "least_direct_gap_with_spin_orbit_eV": 0.48, "dimensions_of_bonding": 3, "is_polar": false, "nearest_neighbours_Å": {"Ce–Se": 2.83, "Pb–Se": 3.07, "Cs–Se": 3.52}, "neighbours": {"Cs1": "6 Se (4 at 3.66 and 2 at 3.70 Å) [CsSe₆ octahedron, angles 73 to 107°]", "Cs2": "6 Se (2 at 3.52 and 4 at 3.53 Å)", "Pb": "6 Se at 3.07 Å [PbSe₆ octahedron, angles 81 to 99°]", "Ce": "6 Se (2 at 2.83 and 4 at 2.92 Å) [CeSe₆ octahedron, angles 83 to 97°]", "Se1": "1 Ce at 2.83 Å, 2 Pb at 3.07 Å and 3 Cs (2 at 3.53 and 1 at 3.70 Å)", "Se2": "2 Ce at 2.92 Å, 1 Pb at 3.07 Å and 3 Cs (1 at 3.52 and 2 at 3.66 Å)"}, "lowest_mixture_of_other_formulas": [{"formula": "Cs3PbCe2Se6", "space_group": "C2/m", "share_of_atoms": 0.75, "formation_energy_eV_per_atom": -1.677, "structure_is_from": "Alexandria"}, {"formula": "Cs2Se2", "space_group": "Pbam", "share_of_atoms": 0.125, "formation_energy_eV_per_atom": -1.179, "structure_is_by_analogy": true}, {"formula": "PbSe", "space_group": "Fm-3m", "share_of_atoms": 0.125, "formation_energy_eV_per_atom": -0.669, "structure_is_from": "the Materials Project"}], "energy_above_that_mixture_meV_per_atom": 11}, "notes_on_the_results": {"notes": ["With a gap as narrow as this crystal's, r²SCAN+rVV10 can put the wrong valley lowest, as it does in Ge.", "Through its 6 Se, Pb shares edges with 2 Pb and 4 Ce. Through its 6 Se, Ce shares edges with 4 Pb and 2 Ce. That count leaves out Cs.", "The relaxed crystal is itself among the listed phases, one from Alexandria.", "No moments survive from a start with parallel spins.", "The band gap is indirect, from the zone-boundary point k = (0.5, 0, 0) to the zone-boundary point k = (0.5, 0.5, 0). The least direct gap lies at the zone-boundary point k = (0, 0.5, 0.5). Here k is in the reciprocal axes of the conventional cell.", "Spin–orbit coupling changes the gap by at most a third, and on average narrows the direct gaps by under a third of the least one, so the bands are taken not to be inverted by it.", "Its Ce comes out tetravalent, with no moment, which is doubtful in a compound without N, O, F or Cl: in our tests Ce was trivalent in all 30 such compounds that had a gap and a measured structure, though most of their formulas ask for that. So the real crystal, if it exists, may have moments on Ce, and then a narrower gap or none, whatever the method's usual error."]}, "run_times": {"relaxation_and_ground_state": ["The learned potential PET-MAD, first guess at the structure, which DFT may not use (8 atoms): 21 s on 4 vCPUs (AMD EPYC).", "r²SCAN+rVV10 single point, 3 runs (8 atoms): from 11 s (48 k-points) to 28 s (140 k-points) on 4 vCPUs (Intel Xeon), summing to 52 s.", "r²SCAN+rVV10 single point (8 atoms, 192 k-points): 7 s on 16 vCPUs (AMD EPYC).", "r²SCAN+rVV10 relaxation (8 atoms, 72 k-points, 5 steps): 13 s on 16 vCPUs (Intel Xeon).", "r²SCAN+rVV10 single point with band energies, 2 runs (8 atoms, 96 k-points): 8 s (bands at 61 k-points) and 14 s (bands at 159 k-points) on 16 vCPUs.", "r²SCAN+rVV10+SOC single point with band energies, 2 runs (8 atoms, 48 k-points): 7 s (with a search for the band edges over many further k-points) and 8 s (bands at 12 k-points) on 16 vCPUs (AMD EPYC).", "Together these used 20 vCPU-minutes."]}}